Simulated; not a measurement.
{"film": "amorphous In–Ga–Zn oxide (In:Ga:Zn = 1:3:6)", "defect": "an oxygen vacancy", "method": "Plane-wave PAW DFT in VASP 6.6.1, with the potentials In_d, Ga_d_GW, Zn, O and H, at 450 eV, in a periodic amorphous cell of about 72 metal atoms, made self-consistent at the one k-point (¼, ¼, ¼). Each run begins with a rough one in PBEsol, which in a charged cell gives a BRMIX warning, as it starts from neutral atoms. Every run is a single point at a structure that r²SCAN relaxed in our DFT code, in a cell that a learned potential had quenched. A defect's structure is a minimum from a search about one site. It needn't be the lowest there, nor its charge the stable one. The cell has one defect for about 100 O, and a uniform background cancels any charge. Its O are matched to the perfect film's by the least movement, which also names any vacant site, and a distance from the defect is from the nearest of that site and its H. r²SCAN and LAK are meta-GGAs, and HSE06 is a screened hybrid. A quadrupole coupling, as NMR sees it, is C_Q = eQV_zz/h, where V_zz is the largest principal value in size of the electric field gradient at the nucleus, with the atoms at rest and no spin. η is that tensor's asymmetry, from 0 to 1, and near 1 the sign of C_Q means little. Q is 2.85783 for ²H, −25.58 for ¹⁷O, 772 for ¹¹⁵In, 107 for ⁷¹Ga and 122 for ⁶⁷Zn, in mb (Pyykkö, Mol. Phys. 116, 1328, 2018), the last good to 8%. The cores are frozen, so their polarisation is left out. The atoms described are any H, any hydroxyl's O, the nearest metal to any H on metal and, where electrons are trapped, the nearby metal or pair of metals whose spheres gain most s electrons in r²SCAN. Beside an H, those must also match the metals that hold the electrons in our DFT code. If that leaves no O or no metal, the most changed one is added, which is that within 4 Å whose 1s level the defect moves most, up or down. In, Ga and Zn count as bonded to O within 2.65, 2.35 and 2.5 Å, and to H within 2.45, 2.2 and 2.25, and H to O within 1.3.", "film's_making": "The film is modelled by 8 cubic, periodic and stoichiometric cells of 154 atoms, with no surface and no hydrogen of their own. A learned potential cooled each from a melt, at 10 K/ps from 1,900 to 700 K, at no pressure. r²SCAN relaxed the cells to zero pressure, though a cube keeps a shear stress of about 1 GPa, and aged them: it put a vacancy (neutral, and +2) or a proton at each O, or a hydride beside each metal atom, relaxed, undid that and relaxed again, and kept any form that was over 0.04 eV lower with no O–O or metal–metal bond. A wider search can still find lower ones. A sputtered or ALD film isn't made so, and its structure may differ.", "known_errors": "Against PySCF's r²SCAN with all electrons in 11 small molecules, the gradients at In, Ga and Zn were on average 10 to 12% too small with the usual potentials, and 2 to 4% with semicore ones, which free the next s and p shells. With either they were about 4% too small at O, and 3% too large at H. In four cells of amorphous InGaZnO₄, semicore potentials raised In's by 10%, Ga's by 9% and Zn's by 4%. No value here is corrected for that. In five defects' cells with the usual potentials, a cutoff of 600 eV or four k-points moved an element's in r²SCAN by under 1% on average. No larger cell was tried, and no second code has repeated a film.", "lab_check": "Against seven measured couplings of Zn, Ga and O in crystalline oxides and hydroxides, r²SCAN's median miss was 20%, which misses our bar of 15%, LAK's 20% and HSE06's 18%. r²SCAN's were 20 to 26% too small at three Ga, 43% at the one Zn, and up to 17% too large at three O. With semicore potentials, which we tried afterwards, its median miss was 18%. We found none at In or H, or in a film.", "series": "Quadrupole couplings: oxygen vacancies in amorphous In–Ga–Zn oxide (In:Ga:Zn = 1:3:6)", "cell": {"name": "cell 3, site 120", "atoms_with_no_defect": "In7 Ga21 Zn42 O84", "side_Å": 12.53, "film's_density_g/cm³": 5.44}, "charge": "+2", "metals_about_the_vacant_site_in_the_perfect_film": "GaZn3", "atoms_within_4_Å_of_the_defect_or_described_below,_by_their_numbers_in_this_cell,_xyz_in_Å": "the vacant site: 0.00 0.00 0.00; Zn 52: -1.27 1.79 -0.42; Ga 8: 2.06 1.41 -0.04; O 118: 0.52 2.44 -0.12; Zn 60: -1.40 -0.87 -1.95; O 111: -2.43 0.43 -1.02; O 99: 1.16 -2.38 0.41; Zn 32: 0.02 -1.96 1.89; O 115: 2.24 0.61 -1.70; O 88: 0.56 -0.31 2.81; O 129: -1.87 -1.86 1.58; O 70: -0.37 0.09 -3.15; O 145: -1.50 -2.57 -1.28; O 124: 2.85 0.60 1.44; Zn 69: 0.77 -3.00 -1.30; O 91: -1.01 2.45 2.44; Ga 24: -0.46 1.09 3.46; Ga 14: 2.39 -0.41 2.98; In 5: 1.64 -0.45 -3.45; O 84: -3.34 0.61 1.84; Ga 12: -2.29 -3.12 0.32; O 81: -2.02 3.44 0.27; Ga 21: -3.98 0.38 0.17", "nuclei": [{"nucleus": "¹⁷O of atom 118", "is": "the most changed O within 4 Å", "neighbours_(and_how_many_O_each_metal_has)": "Ga at 1.86 Å (4 O), Zn at 1.92 Å (3 O), Zn at 2.13 Å (4 O), In at 2.29 Å (6 O)", "from_the_defect_Å": 2.5, "in_the_perfect_film": "Ga at 1.87 Å (4 O), Zn at 1.96 Å (4 O), In at 2.17 Å (6 O), Zn at 2.24 Å (5 O)", "moved_from_there_Å": 0.31, "in_the_perfect_film_in_r²SCAN": {"C_Q_MHz": -3.48, "η": 0.74}, "C_Q_MHz": {"r²SCAN": 2.92, "LAK": 2.73, "HSE06": 3.01}, "η": {"r²SCAN": 0.52, "LAK": 0.53, "HSE06": 0.56}}, {"nucleus": "⁶⁷Zn of atom 60", "is": "the most changed metal within 4 Å", "neighbours": "O at 1.83, 1.85 and 1.91 Å; nearest metal Zn at 3.07 Å", "from_the_defect_Å": 2.56, "in_the_perfect_film": "O at 1.90, 1.90, 1.92 and 2.07 Å; nearest metal Zn at 2.83 Å", "moved_from_there_Å": 0.49, "in_the_perfect_film_in_r²SCAN": {"C_Q_MHz": 22.0, "η": 0.57}, "C_Q_MHz": {"r²SCAN": 57.6, "LAK": 58.3, "HSE06": 58.4}, "η": {"r²SCAN": 0.36, "LAK": 0.35, "HSE06": 0.41}}], "other_atoms_within_4_Å": {"columns": "the atom (and its neighbours), its distance from the defect in Å, C_Q in MHz in the perfect film in r²SCAN, the same here in r²SCAN, LAK and HSE06, and η here in r²SCAN", "rows": ["Zn 52 (3 O, was 5 O) 2.23 34.3 47.5 48.3 48.3 0.47", "Ga 8 (4 O) 2.50 -4.9 16.7 16.8 17.3 0.50", "O 111 (GaZn3) 2.67 3.14 3.55 3.39 3.63 0.66", "O 99 (Zn3) 2.68 2.93 4.30 3.88 4.48 0.53", "Zn 32 (4 O) 2.72 -13.1 16.0 16.4 16.7 0.90", "O 115 (InGaZn) 2.88 5.68 5.79 5.41 6.03 0.75", "O 88 (Ga2Zn) 2.88 5.33 5.62 5.19 5.82 0.51", "O 129 (Ga2Zn) 3.07 5.61 5.37 5.02 5.54 0.75", "O 70 (In2Zn) 3.17 5.98 5.55 5.03 5.86 0.31", "O 145 (GaZn3) 3.23 3.28 -3.33 -3.12 -3.49 0.65", "O 124 (Ga3) 3.25 5.56 5.78 5.36 6.03 0.90", "Zn 69 (4 O) 3.36 33.1 37.4 38.1 38.1 0.79", "O 91 (InGaZn, was InGaZn2) 3.60 -3.33 4.59 4.22 4.81 0.73", "Ga 24 (4 O) 3.65 -15.7 -17.7 -17.7 -18.4 0.45", "Ga 14 (4 O) 3.85 12.1 11.3 11.3 11.8 0.14", "In 5 (5 O) 3.85 -164 197 194 209 0.94", "O 84 (Ga2Zn) 3.86 4.77 5.06 4.65 5.27 0.48", "Ga 12 (4 O) 3.89 15.9 16.3 16.3 17.1 0.29", "O 81 (In2Zn2) 4.00 2.25 -2.27 -2.03 -2.52 0.78", "Ga 21 (4 O) 4.00 23.1 24.9 25.0 26.2 0.70"]}, "run_times": ["r²SCAN ground state, with core levels and field gradients, in VASP, 2 runs (153 to 154 atoms): 355 to 485 s each on 16 vCPUs (AMD EPYC).", "LAK ground state, with core levels and field gradients, in VASP (153 atoms): 718 s on 16 vCPUs (Intel Xeon).", "HSE06 ground state, with core levels and field gradients, in VASP (153 atoms): 2,300 s on 16 vCPUs (Intel Xeon)."]}